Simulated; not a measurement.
{"material": "amorphous Hf₀.₉B₀.₁O₁.₄₂N₀.₃₅ on Si", "family": "amorphous insulators on silicon, germanium and other cubic channels", "design": {"channel": "Si", "host": "Hf", "guest": "B", "share": 0.1, "nitrogen": 0.2}, "what": "one periodic stack of amorphous Hf₀.₉B₀.₁O₁.₄₂N₀.₃₅ and Si(001), with two interfaces", "formula": "Hf38B4N18O71Si88", "method": "A stack is periodic, with two abrupt interfaces on Si(001), and has no native oxide, interlayer, hydrogen or fixed charge. The insulator has just enough extra anions to take the electrons of the faces' cut bonds. The insulator was melted and quenched between the faces by the learned potential PET-MAD, with every mass set to 25 u, under restraints that keep the channel whole, its back bonds free of anions, the anions apart and the film unpolarised. Then r²SCAN relaxed it for up to about eight steps at one k-point, with the channel's inner planes held, and lined up the two sides by the potentials at their atoms. The insulator's edges are medians over 6 cells of the glass alone, which PET-MAD quenched and r²SCAN relaxed. They are from PBE0 with 1/ε∞ of exact exchange, in one snapshot of PET-MAD's zero-point and 300 K vibrations. The channel's edges are HSE06's at r²SCAN's lattice, with the valence edge raised as spin–orbit coupling raises r²SCAN's. The code is our DFT code, but for the channel's lattice and spin–orbit shift and the glass's ε∞, which are VASP's.", "check_against_measurements": {"summary": "This method failed its check, against internal photoemission from one group on 12 channels and photoemission from seven groups on silicon. Between channels, a change in the insulator's conduction edge over the channel's valence edge was 0.68 eV off (root mean square), where 0.5 was allowed and predicting no change gives 0.70. A change of insulator was 0.69 eV off for electrons, against 0.64, and 0.87 for holes, against 0.92. Without silica, both were about twice as far off as predicting no change. Against internal photoemission, the conduction edges of insulators other than silica lay 0.5 eV too low on silicon, on average, and 0.5 eV too high on germanium. Barriers for holes were 0.7 eV too high on average, and Al₂O₃'s and HfO₂'s on silicon 0.9 to 2.3 eV too high. Nine of the alloy channels weren't compared, SiGe among them. The channel's gap, which the barrier for electrons subtracts, is unchecked, as are the density, the permittivity and the bonds.", "properties": {}}, "caveats": ["The potential feels no long-range field, and it sets where the ions near the interface end up, and so the interface's dipole. Melting eight pairs again in r²SCAN moved their mean barriers by up to 0.7 eV, and the standard errors leave that out.", "A stack has a gap if r²SCAN gives it over 0.3 eV at its one k-point. The others are averaged in, and the mean is unsound if they are the majority.", "By our own rule, a cell is partly crystallised if its cations' strongest Bragg peak is over half a perfect crystal's. Glassy ones have 0.15 to 0.4 of it, and some lie between.", "The hybrid's gaps of these glasses can miss those of real films by about 2 eV either way. Silica's is 9.9 eV against a measured 8.9 (Afanas'ev and Stesmans, 2000)."], "against_photoemission": "This very pair wasn't compared. In the check's HfO₂ on Si, the insulator's conduction edge over the channel's valence edge is 0.65 eV below the median of 3 series of measurements (whose values span 0.1 eV), and the barrier for holes is 1.12 eV above the median of 6 series of measurements (whose values span 0.6 eV). In the check's Hf₀.₉Si₀.₁O₂ on Si, the insulator's conduction edge over the channel's valence edge is 0.25 eV below one group's measured value, and the barrier for holes is 0.63 eV above one group's measured value. Nitrogen moves the valence edge, and this design may miss by another amount.", "this_stack": {"electron_barrier_ev": 1.492, "hole_barrier_ev": 2.188, "r2scan_gap_at_one_k_point_ev": 1.262}, "mean_of_all_stacks": {"electron_barrier_ev": 1.328, "hole_barrier_ev": 2.351, "percent_with_a_gap": 90.0}, "partly_crystallised": false, "strongest_bragg_peak_of_the_cations": 0.339, "mean_atom_of_the_channel_faces": {"bonds_to_insulator_anions": 2.0, "bonds_to_insulator_cations": 0.0, "bonds_along_the_face": 0.0, "share_with_under_four_bonds": 0.0}, "largest_force_left_ev_angstrom": 0.084, "quench_ps": 14.1, "structure_from_learned_potential": {"lattice_angstrom": [[10.88, 0.0, 0.0], [0.0, 10.88, 0.0], [0.0, 0.0, 29.433]], "sites_fractional": [["Si", 0.9705, 0.97, 0.4714], ["Si", 0.2535, 0.2738, 0.467], ["Si", 0.0544, 0.5427, 0.4612], ["Si", 0.2363, 0.7533, 0.4608], ["Si", 0.5325, 0.0168, 0.4588], ["Si", 0.7255, 0.2326, 0.4637], ["Si", 0.4684, 0.482, 0.463], ["Si", 0.7515, 0.7751, 0.4583], ["Si", 0.1337, 0.3856, 0.4144], ["Si", 0.3703, 0.1264, 0.4225], ["Si", 0.1105, 0.8765, 0.4168], ["Si", 0.3758, 0.6346, 0.4168], ["Si", 0.6178, 0.3758, 0.4185], ["Si", 0.8802, 0.1276, 0.4219], ["Si", 0.6331, 0.8863, 0.4081], ["Si", 0.8787, 0.6284, 0.4208], ["Si", 0.0024, 0.2529, 0.3723], ["Si", 0.2466, 0.0014, 0.3731], ["Si", 0.9949, 0.7489, 0.3697], ["Si", 0.2576, 0.5067, 0.3685], ["Si", 0.4954, 0.2474, 0.3717], ["Si", 0.7622, 0.0124, 0.368], ["Si", 0.5028, 0.7522, 0.369], ["Si", 0.751, 0.5012, 0.3731], ["Si", 0.125, 0.125, 0.3234], ["Si", 0.375, 0.375, 0.3234], ["Si", 0.125, 0.625, 0.3234], ["Si", 0.375, 0.875, 0.3234], ["Si", 0.625, 0.125, 0.3234], ["Si", 0.875, 0.375, 0.3234], ["Si", 0.625, 0.625, 0.3234], ["Si", 0.875, 0.875, 0.3234], ["Si", 0.0, 0.0, 0.2772], ["Si", 0.25, 0.25, 0.2772], ["Si", 0.0, 0.5, 0.2772], ["Si", 0.25, 0.75, 0.2772], ["Si", 0.5, 0.0, 0.2772], ["Si", 0.75, 0.25, 0.2772], ["Si", 0.5, 0.5, 0.2772], ["Si", 0.75, 0.75, 0.2772], ["Si", 0.125, 0.375, 0.231], ["Si", 0.375, 0.125, 0.231], ["Si", 0.125, 0.875, 0.231], ["Si", 0.375, 0.625, 0.231], ["Si", 0.625, 0.375, 0.231], ["Si", 0.875, 0.125, 0.231], ["Si", 0.625, 0.875, 0.231], ["Si", 0.875, 0.625, 0.231], ["Si", 0.0, 0.25, 0.1848], ["Si", 0.25, 0.0, 0.1848], ["Si", 0.0, 0.75, 0.1848], ["Si", 0.25, 0.5, 0.1848], ["Si", 0.5, 0.25, 0.1848], ["Si", 0.75, 0.0, 0.1848], ["Si", 0.5, 0.75, 0.1848], ["Si", 0.75, 0.5, 0.1848], ["Si", 0.125, 0.125, 0.1386], ["Si", 0.375, 0.375, 0.1386], ["Si", 0.125, 0.625, 0.1386], ["Si", 0.375, 0.875, 0.1386], ["Si", 0.625, 0.125, 0.1386], ["Si", 0.875, 0.375, 0.1386], ["Si", 0.625, 0.625, 0.1386], ["Si", 0.875, 0.875, 0.1386], ["Si", 0.9988, 0.0026, 0.0915], ["Si", 0.2502, 0.2496, 0.0933], ["Si", 0.9983, 0.4977, 0.0894], ["Si", 0.2541, 0.7463, 0.0924], ["Si", 0.5095, 0.9905, 0.0922], ["Si", 0.7542, 0.2462, 0.0893], ["Si", 0.5039, 0.4974, 0.0937], ["Si", 0.7545, 0.7415, 0.0906], ["Si", 0.1217, 0.3666, 0.0441], ["Si", 0.3854, 0.1243, 0.0514], ["Si", 0.1328, 0.8779, 0.0487], ["Si", 0.3805, 0.6184, 0.0472], ["Si", 0.6276, 0.3773, 0.046], ["Si", 0.8715, 0.1153, 0.0392], ["Si", 0.6287, 0.8602, 0.0431], ["Si", 0.8725, 0.6153, 0.0394], ["Si", 0.0261, 0.2177, 0.9951], ["Si", 0.2477, 0.0245, 0.0047], ["Si", 0.9941, 0.7687, 0.0034], ["Si", 0.2816, 0.4633, 0.0048], ["Si", 0.4891, 0.2603, 0.0028], ["Si", 0.7745, 0.9535, 0.9937], ["Si", 0.5122, 0.7195, 0.9945], ["Si", 0.7128, 0.5146, 0.9921], ["O", 0.6988, 0.0873, 0.7066], ["O", 0.2619, 0.0529, 0.5787], ["N", 0.8191, 0.3525, 0.8731], ["O", 0.3845, 0.281, 0.5805], ["O", 0.4861, 0.7667, 0.5523], ["O", 0.7362, 0.7739, 0.5848], ["Hf", 0.6847, 0.2717, 0.7009], ["O", 0.5203, 0.6493, 0.7399], ["N", 0.7442, 0.4227, 0.9459], ["O", 0.0235, 0.5844, 0.7096], ["Hf", 0.8005, 0.6709, 0.8322], ["N", 0.8588, 0.8585, 0.705], ["N", 0.6439, 0.7378, 0.4976], ["O", 0.5122, 0.5235, 0.5139], ["O", 0.1772, 0.3731, 0.8528], ["O", 0.0447, 0.8352, 0.7786], ["O", 0.2968, 0.8586, 0.4929], ["Hf", 0.9238, 0.9673, 0.7614], ["O", 0.7714, 0.6004, 0.7564], ["Hf", 0.1462, 0.4962, 0.6593], ["N", 0.5527, 0.9691, 0.7865], ["N", 0.3799, 0.6433, 0.8719], ["O", 0.504, 0.1985, 0.675], ["O", 0.2164, 0.758, 0.7142], ["Hf", 0.5561, 0.6315, 0.8966], ["O", 0.5595, 0.8741, 0.6881], ["N", 0.4422, 0.779, 0.9454], ["Hf", 0.814, 0.2441, 0.8178], ["O", 0.0202, 0.2102, 0.8601], ["Hf", 0.3271, 0.6341, 0.7491], ["O", 0.5578, 0.1181, 0.5829], ["Hf", 0.3479, 0.8778, 0.8506], ["O", 0.1037, 0.661, 0.6343], ["N", 0.6489, 0.5593, 0.8379], ["Hf", 0.8922, 0.0052, 0.66], ["O", 0.0027, 0.2491, 0.94], ["O", 0.752, 0.2488, 0.6315], ["N", 0.5031, 0.979, 0.8751], ["O", 0.2738, 0.2267, 0.667], ["O", 0.3263, 0.0033, 0.9585], ["Hf", 0.4685, 0.1254, 0.823], ["O", 0.3322, 0.0217, 0.7182], ["O", 0.2424, 0.5025, 0.5912], ["O", 0.9299, 0.2297, 0.5712], ["O", 0.2329, 0.2604, 0.7551], ["O", 0.965, 0.5783, 0.8088], ["Hf", 0.3808, 0.3173, 0.7157], ["O", 0.1739, 0.2244, 0.5103], ["Hf", 0.5069, 0.5713, 0.6679], ["Hf", 0.0944, 0.127, 0.5605], ["Hf", 0.8907, 0.851, 0.5652], ["N", 0.2948, 0.7863, 0.7955], ["O", 0.0844, 0.9579, 0.7008], ["Hf", 0.6259, 0.3131, 0.9049], ["O", 0.0087, 0.0432, 0.9097], ["N", 0.0042, 0.4428, 0.6067], ["Hf", 0.6744, 0.9394, 0.8354], ["N", 0.2894, 0.036, 0.821], ["Hf", 0.3408, 0.4608, 0.8444], ["O", 0.8236, 0.0524, 0.8119], ["Hf", 0.3901, 0.4437, 0.5605], ["Hf", 0.4029, 0.1372, 0.6199], ["Hf", 0.8984, 0.4068, 0.5496], ["Hf", 0.3366, 0.8852, 0.5586], ["Hf", 0.0054, 0.4401, 0.8557], ["O", 0.6864, 0.9902, 0.9507], ["O", 0.4963, 0.4345, 0.8925], ["B", 0.4713, 0.8471, 0.6539], ["O", 0.4251, 0.4567, 0.7832], ["Hf", 0.0463, 0.7689, 0.6842], ["O", 0.0885, 0.0789, 0.7731], ["Hf", 0.6395, 0.6375, 0.5608], ["Hf", 0.1148, 0.6243, 0.5617], ["Hf", 0.1254, 0.1584, 0.7054], ["Hf", 0.6981, 0.758, 0.7199], ["Hf", 0.0047, 0.8653, 0.9144], ["O", 0.1234, 0.5921, 0.8796], ["N", 0.6094, 0.6162, 0.9689], ["O", 0.972, 0.3454, 0.7932], ["O", 0.6376, 0.1897, 0.8506], ["Hf", 0.6123, 0.4944, 0.7758], ["O", 0.4264, 0.9387, 0.6262], ["O", 0.6289, 0.122, 0.4783], ["O", 0.3782, 0.3554, 0.9899], ["N", 0.1584, 0.6381, 0.4886], ["O", 0.3569, 0.382, 0.4864], ["O", 0.6765, 0.7784, 0.873], ["B", 0.0105, 0.1664, 0.9039], ["O", 0.8788, 0.5553, 0.8949], ["O", 0.4911, 0.2043, 0.76], ["O", 0.9522, 0.689, 0.5499], ["O", 0.9275, 0.1291, 0.7123], ["O", 0.7689, 0.823, 0.79], ["O", 0.8292, 0.3932, 0.6889], ["O", 0.8062, 0.0129, 0.5982], ["O", 0.43, 0.7315, 0.6504], ["O", 0.6754, 0.6446, 0.6697], ["O", 0.8521, 0.8713, 0.485], ["O", 0.1844, 0.829, 0.8817], ["Hf", 0.5228, 0.0381, 0.7236], ["O", 0.042, 0.134, 0.6364], ["Hf", 0.5021, 0.9636, 0.9419], ["O", 0.2148, 0.5605, 0.7956], ["Hf", 0.939, 0.3011, 0.6423], ["N", 0.8933, 0.8628, 0.9736], ["O", 0.544, 0.206, 0.9537], ["O", 0.0631, 0.3422, 0.6938], ["O", 0.7643, 0.2757, 0.5155], ["O", 0.752, 0.5016, 0.557], ["Hf", 0.1867, 0.2017, 0.8183], ["B", 0.8158, 0.4499, 0.9067], ["B", 0.5511, 0.8149, 0.5155], ["O", 0.5161, 0.5235, 0.6017], ["O", 0.9829, 0.8691, 0.6252], ["O", 0.3643, 0.2664, 0.8417], ["O", 0.2136, 0.7715, 0.5721], ["O", 0.5558, 0.4127, 0.7048], ["N", 0.7309, 0.3415, 0.7678], ["N", 0.3198, 0.4998, 0.6935], ["Hf", 0.2181, 0.9256, 0.7568], ["O", 0.2447, 0.5222, 0.9565], ["O", 0.1364, 0.1176, 0.9916], ["Hf", 0.7249, 0.1603, 0.5735], ["O", 0.0918, 0.7438, 0.9589], ["Hf", 0.117, 0.7055, 0.824], ["N", 0.0105, 0.9941, 0.5269], ["Hf", 0.2527, 0.674, 0.9224], ["Hf", 0.9106, 0.4659, 0.7444], ["O", 0.0176, 0.4633, 0.5065], ["O", 0.5151, 0.9354, 0.5064], ["O", 0.9437, 0.7838, 0.8603]]}, "structure_after_r2scan": {"lattice_angstrom": [[10.88, 0.0, 0.0], [0.0, 10.88, 0.0], [0.0, 0.0, 29.433]], "sites_fractional": [["Si", 0.9713, 0.9706, 0.4703], ["Si", 0.2543, 0.2745, 0.4655], ["Si", 0.0523, 0.5396, 0.4613], ["Si", 0.2345, 0.7509, 0.4598], ["Si", 0.5323, 0.0156, 0.4586], ["Si", 0.7239, 0.2319, 0.4635], ["Si", 0.4695, 0.4815, 0.4622], ["Si", 0.7512, 0.7747, 0.4583], ["Si", 0.1324, 0.3851, 0.4138], ["Si", 0.3697, 0.1246, 0.4225], ["Si", 0.1093, 0.8756, 0.4164], ["Si", 0.376, 0.6341, 0.4168], ["Si", 0.6173, 0.3745, 0.4181], ["Si", 0.8792, 0.128, 0.4219], ["Si", 0.6318, 0.8849, 0.4079], ["Si", 0.8777, 0.627, 0.4213], ["Si", 0.0019, 0.2521, 0.3717], ["Si", 0.2461, 0.0001, 0.3725], ["Si", 0.9939, 0.7479, 0.3694], ["Si", 0.2576, 0.5063, 0.3681], ["Si", 0.4948, 0.246, 0.3713], ["Si", 0.7611, 0.0115, 0.3679], ["Si", 0.5023, 0.7509, 0.3685], ["Si", 0.7509, 0.5005, 0.3727], ["Si", 0.125, 0.125, 0.3234], ["Si", 0.375, 0.375, 0.3234], ["Si", 0.125, 0.625, 0.3234], ["Si", 0.375, 0.875, 0.3234], ["Si", 0.625, 0.125, 0.3234], ["Si", 0.875, 0.375, 0.3234], ["Si", 0.625, 0.625, 0.3234], ["Si", 0.875, 0.875, 0.3234], ["Si", 0.0, 0.0, 0.2772], ["Si", 0.25, 0.25, 0.2772], ["Si", 0.0, 0.5, 0.2772], ["Si", 0.25, 0.75, 0.2772], ["Si", 0.5, 0.0, 0.2772], ["Si", 0.75, 0.25, 0.2772], ["Si", 0.5, 0.5, 0.2772], ["Si", 0.75, 0.75, 0.2772], ["Si", 0.125, 0.375, 0.231], ["Si", 0.375, 0.125, 0.231], ["Si", 0.125, 0.875, 0.231], ["Si", 0.375, 0.625, 0.231], ["Si", 0.625, 0.375, 0.231], ["Si", 0.875, 0.125, 0.231], ["Si", 0.625, 0.875, 0.231], ["Si", 0.875, 0.625, 0.231], ["Si", 0.0, 0.25, 0.1848], ["Si", 0.25, 0.0, 0.1848], ["Si", 0.0, 0.75, 0.1848], ["Si", 0.25, 0.5, 0.1848], ["Si", 0.5, 0.25, 0.1848], ["Si", 0.75, 0.0, 0.1848], ["Si", 0.5, 0.75, 0.1848], ["Si", 0.75, 0.5, 0.1848], ["Si", 0.125, 0.125, 0.1386], ["Si", 0.375, 0.375, 0.1386], ["Si", 0.125, 0.625, 0.1386], ["Si", 0.375, 0.875, 0.1386], ["Si", 0.625, 0.125, 0.1386], ["Si", 0.875, 0.375, 0.1386], ["Si", 0.625, 0.625, 0.1386], ["Si", 0.875, 0.875, 0.1386], ["Si", 0.998, 0.0036, 0.0916], ["Si", 0.2474, 0.2525, 0.0936], ["Si", 0.9965, 0.4991, 0.0896], ["Si", 0.2517, 0.7484, 0.0927], ["Si", 0.5076, 0.9924, 0.0924], ["Si", 0.7528, 0.2475, 0.0896], ["Si", 0.5019, 0.4985, 0.0938], ["Si", 0.7523, 0.7428, 0.0904], ["Si", 0.1187, 0.3691, 0.0437], ["Si", 0.3816, 0.1261, 0.0524], ["Si", 0.1305, 0.8791, 0.0484], ["Si", 0.3762, 0.6201, 0.0475], ["Si", 0.6254, 0.3781, 0.046], ["Si", 0.8689, 0.1161, 0.0394], ["Si", 0.6238, 0.8616, 0.0429], ["Si", 0.8696, 0.6159, 0.039], ["Si", 0.023, 0.2183, 0.9958], ["Si", 0.2442, 0.028, 0.0054], ["Si", 0.9902, 0.7706, 0.0038], ["Si", 0.2779, 0.4663, 0.0045], ["Si", 0.4836, 0.2627, 0.0039], ["Si", 0.771, 0.9561, 0.994], ["Si", 0.5054, 0.7204, 0.9948], ["Si", 0.7071, 0.5177, 0.9921], ["O", 0.6864, 0.0944, 0.7219], ["O", 0.2632, 0.0549, 0.5766], ["N", 0.8105, 0.3551, 0.8731], ["O", 0.3938, 0.2813, 0.5796], ["O", 0.485, 0.7665, 0.5524], ["O", 0.7378, 0.7702, 0.5847], ["Hf", 0.6794, 0.2692, 0.7024], ["O", 0.5131, 0.6516, 0.7393], ["N", 0.7373, 0.4255, 0.9458], ["O", 0.0147, 0.5799, 0.7076], ["Hf", 0.7928, 0.6774, 0.8307], ["N", 0.8513, 0.8589, 0.7015], ["N", 0.6462, 0.738, 0.4987], ["O", 0.5134, 0.5233, 0.5132], ["O", 0.1651, 0.3766, 0.8516], ["O", 0.0323, 0.8401, 0.7784], ["O", 0.2956, 0.8556, 0.492], ["Hf", 0.9084, 0.971, 0.7587], ["O", 0.7633, 0.6038, 0.7552], ["Hf", 0.1418, 0.4884, 0.6577], ["N", 0.5305, 0.9674, 0.7895], ["N", 0.3736, 0.6458, 0.8716], ["O", 0.5021, 0.1933, 0.6757], ["O", 0.2084, 0.7575, 0.7146], ["Hf", 0.55, 0.6324, 0.896], ["O", 0.5521, 0.8806, 0.6886], ["N", 0.4322, 0.7797, 0.9463], ["Hf", 0.805, 0.2465, 0.8181], ["O", 0.0097, 0.2123, 0.8608], ["Hf", 0.32, 0.6354, 0.7501], ["O", 0.56, 0.1131, 0.5832], ["Hf", 0.3398, 0.8841, 0.8499], ["O", 0.1082, 0.6555, 0.6337], ["N", 0.6437, 0.566, 0.837], ["Hf", 0.9046, 0.9966, 0.6552], ["O", 0.9942, 0.2515, 0.9409], ["O", 0.7507, 0.2312, 0.6339], ["N", 0.4941, 0.9851, 0.8767], ["O", 0.2738, 0.2325, 0.6649], ["O", 0.325, 0.0061, 0.9597], ["Hf", 0.4555, 0.132, 0.8257], ["O", 0.3118, 0.0304, 0.7176], ["O", 0.2372, 0.4932, 0.5892], ["O", 0.9259, 0.2293, 0.5708], ["O", 0.2248, 0.2629, 0.7541], ["O", 0.9563, 0.5818, 0.8082], ["Hf", 0.374, 0.3181, 0.7156], ["O", 0.1757, 0.2276, 0.5095], ["Hf", 0.4973, 0.5713, 0.6679], ["Hf", 0.0952, 0.1285, 0.559], ["Hf", 0.8897, 0.8438, 0.5622], ["N", 0.2825, 0.7884, 0.7958], ["O", 0.0772, 0.9538, 0.6978], ["Hf", 0.6201, 0.3139, 0.9062], ["O", 0.996, 0.0457, 0.9105], ["N", 0.9999, 0.4385, 0.6074], ["Hf", 0.6633, 0.9439, 0.8353], ["N", 0.2759, 0.0405, 0.8214], ["Hf", 0.3289, 0.4651, 0.8453], ["O", 0.8146, 0.0547, 0.8116], ["Hf", 0.3884, 0.4424, 0.5589], ["Hf", 0.4042, 0.1362, 0.6189], ["Hf", 0.8947, 0.4078, 0.55], ["Hf", 0.3345, 0.8851, 0.5573], ["Hf", 0.9959, 0.4449, 0.8557], ["O", 0.6832, 0.9946, 0.9511], ["O", 0.4934, 0.4362, 0.8916], ["B", 0.4648, 0.8496, 0.6545], ["O", 0.417, 0.4642, 0.7847], ["Hf", 0.0434, 0.7609, 0.6826], ["O", 0.077, 0.0816, 0.7707], ["Hf", 0.6364, 0.635, 0.5623], ["Hf", 0.1156, 0.6213, 0.5609], ["Hf", 0.129, 0.1535, 0.7029], ["Hf", 0.6919, 0.7596, 0.7176], ["Hf", 0.999, 0.868, 0.9146], ["O", 0.1178, 0.5954, 0.8793], ["N", 0.6042, 0.6197, 0.9692], ["O", 0.963, 0.3469, 0.7932], ["O", 0.6288, 0.1933, 0.8507], ["Hf", 0.6037, 0.4994, 0.7758], ["O", 0.4208, 0.9388, 0.6258], ["O", 0.6303, 0.1187, 0.4783], ["O", 0.3754, 0.3593, 0.9897], ["N", 0.1572, 0.6352, 0.4875], ["O", 0.3577, 0.3823, 0.4849], ["O", 0.6669, 0.7833, 0.8719], ["B", 1.0, 0.1691, 0.9047], ["O", 0.8691, 0.559, 0.894], ["O", 0.4742, 0.2054, 0.762], ["O", 0.9497, 0.6795, 0.5493], ["O", 0.9218, 0.1247, 0.707], ["O", 0.7565, 0.8293, 0.7877], ["O", 0.8262, 0.3875, 0.689], ["O", 0.8105, 0.0064, 0.5948], ["O", 0.4237, 0.7338, 0.6519], ["O", 0.6662, 0.6457, 0.6681], ["O", 0.8534, 0.8707, 0.4845], ["O", 0.1777, 0.8328, 0.882], ["Hf", 0.5093, 0.0398, 0.7269], ["O", 0.049, 0.1309, 0.6334], ["Hf", 0.4987, 0.9647, 0.9431], ["O", 0.205, 0.5632, 0.7955], ["Hf", 0.935, 0.2941, 0.6425], ["N", 0.8892, 0.8646, 0.9744], ["O", 0.5376, 0.2079, 0.9548], ["O", 0.0618, 0.3348, 0.6917], ["O", 0.7614, 0.2767, 0.5152], ["O", 0.7462, 0.4964, 0.562], ["Hf", 0.1725, 0.2053, 0.8168], ["B", 0.8066, 0.4535, 0.9062], ["B", 0.5512, 0.8139, 0.5158], ["O", 0.5072, 0.5257, 0.6016], ["O", 0.9873, 0.8585, 0.6216], ["O", 0.3501, 0.2706, 0.8426], ["O", 0.213, 0.7696, 0.5708], ["O", 0.5501, 0.4117, 0.7048], ["N", 0.7245, 0.3484, 0.7683], ["N", 0.315, 0.5005, 0.6938], ["Hf", 0.2033, 0.9255, 0.7569], ["O", 0.2418, 0.526, 0.9559], ["O", 0.1348, 0.1204, 0.9898], ["Hf", 0.7266, 0.156, 0.5732], ["O", 0.0863, 0.7455, 0.959], ["Hf", 0.1082, 0.7087, 0.8247], ["N", 0.0147, 0.9941, 0.5253], ["Hf", 0.2514, 0.6816, 0.9243], ["Hf", 0.899, 0.4672, 0.7445], ["O", 0.0162, 0.4595, 0.5067], ["O", 0.5136, 0.934, 0.506], ["O", 0.9346, 0.7877, 0.8608]]}, "definitions": "The barrier for holes is the channel's valence edge less the insulator's, and that for electrons is the insulator's conduction edge less the channel's. By our own rule, the glass's valence edge passes over one filled level for every 20 anions, which in oxides usually puts it 0.2 to 0.7 eV under the highest, and with nitrogen can put it further. Its conduction edge passes over up to as many empty levels that are spread over fewer than ten atoms.", "run_times": ["r²SCAN and HSE06 on the channel's crystal in our DFT code (8 atoms): 26 s on 16 vCPUs (Intel Xeon).", "melt, quench and vibrations of the glass with PET-MAD, 6 runs (108 atoms): 950 to 2,471 s each on 4 vCPUs (AMD EPYC, Intel Xeon).", "r²SCAN relaxation of the glass in our DFT code, 6 runs (108 atoms): 266 to 826 s each on 16 vCPUs (AMD EPYC, Intel Xeon).", "levels of the glass in our DFT code, once with HSE06 and twice with dielectric-dependent PBE0, 6 runs (108 atoms): 494 to 884 s each on 16 vCPUs (AMD EPYC, Intel Xeon).", "melt and quench of the insulator on the channel with PET-MAD, 10 runs (219 atoms): 576 to 1,188 s each on 16 vCPUs (AMD EPYC, Intel Xeon).", "r²SCAN relaxation of the stack in our DFT code, 10 runs (219 atoms): 165 to 407 s each on 16 vCPUs (AMD EPYC, Intel Xeon)."]}